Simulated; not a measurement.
{"formula": "Sr4TiRuO8", "space_group": "Cmmm", "property": "band gap", "method": {"name": "HSE06, without phonons or spin–orbit coupling", "program": "dft", "known_error": "In our one test on a magnet of a 4d or 5d metal HSE06's gap was about 2 eV wider than the measured one, and in 44 magnetic insulators of 3d metals it missed by 0.7 eV on average."}, "notes": ["Whether the gap is direct is judged in the zone of the magnetic cell, which is twice as large as the crystal's primitive cell and folds its bands.", "The remaining notes are on the crystal's structure and ground state.", "r²SCAN can choose the wrong magnetic order, or give one to a crystal that really has none."], "caution": "Some of these results are doubtful; see the notes after them.", "values": {"band_gap_eV": 1.62, "gap_type": "indirect, but nearly direct", "least_direct_gap_eV": 1.64}, "structure": {"cell": {"a": 5.558, "b": 12.453, "c": 5.553}, "sites": [["Sr", "4i", 0, 0.3568, 0], ["Sr", "4j", 0, 0.1423, 0.5], ["Ti", "2a", 0, 0, 0], ["Ru", "2c", 0.5, 0, 0.5], ["O", "4i", 0, 0.1596, 0], ["O", "4j", 0, 0.3414, 0.5], ["O", "8o", 0.2461, 0, 0.2472]], "relaxed_in": "r²SCAN", "starting_structure": "a calculated one, made by putting other elements into a structure from the Materials Project or the Crystallography Open Database and relaxing it with the learned potential PET-OMat"}, "ground_state": {"method": "r²SCAN", "program": "dft", "energy_above_hull_meV_per_atom": 0, "band_gap_eV": 0.17, "magnetic_order": "antiferromagnetic"}, "notes_on_the_results": {"notes": ["HSE06 can hold up moments and open a false gap in a compound of a 4d or 5d metal that is really a metal, as many ruthenates and molybdates are.", "The remaining notes are on the crystal's structure and ground state.", "The ground state leaves out spin–orbit coupling, which is strong on Ru, and can change or remove the moments, and with them the order and any gap."]}, "run_times": {"this_property": ["HSE06 single point with band energies (28 atoms, 18 k-points, bands at 8 k-points, spin-polarised): 55 s on 16 vCPUs (AMD EPYC)."]}}